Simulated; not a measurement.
{"formula": "CoHPO4·H2O", "space_group": "R-3", "property": "relaxed structure and formation energy", "method": {"name": "r²SCAN+U (U = 2.3 eV on Co)", "program": "dft", "known_error": "On oxides and halides with a U in our tests, it missed measured formation enthalpies by 0.03 eV per atom and volumes by 1% on average. Its competing phases and elements may have used any of our builds. Put on one zero, their energies agreed within 0.13 meV per atom in nine of ten, but about one magnetic run in fifty ended in another state."}, "notes": ["The hull is built from a list of measured and predicted phases of these elements, in the same method. Most of those were relaxed by a learned potential and then loosely by DFT, which in a few left the potential's cell as it was.", "The energies of the metals with a U, and of O₂, F₂ and Cl₂, each have a shift that is fitted to measured formation enthalpies.", "The formation energy leaves out zero-point energy, which matters with so much hydrogen.", "A label such as H1 counts that element's sites, in the structure's order.", "The formation energy is relative to Co's fitted energy, H₂ molecules, black P (measured enthalpies usually start from red P or else from white P, which lies higher) and O₂'s fitted energy.", "Our list of phases has no other structure of this formula, so none was compared.", "In our tests on oxides, the gap in r²SCAN with a U missed measured ones by 0.5 eV on average, and was about as often too wide as too narrow.", "r²SCAN+U can choose the wrong magnetic order, or give one to a crystal that really has none."], "caution": "Some of these results are doubtful; see the notes after them.", "structure": {"cell": {"a": 15.901, "c": 7.727}, "sites": [["Co", "18f", 0.0127, 0.2714, 0.188], ["H", "18f", 0.041, 0.8676, 0.3424], ["H", "18f", 0.0423, 0.8863, 1.006], ["H", "18f", 0.0374, 0.9038, 0.8131], ["P", "18f", 0.0682, 0.4937, 0.2449], ["O", "18f", 0.0001, 0.8576, 0.9056], ["O", "18f", 0.0043, 0.3861, 0.2911], ["O", "18f", 0.0246, 0.5543, 0.3092], ["O", "18f", 0.0308, 0.1646, 0.6803], ["O", "18f", 0.0837, 0.2416, 0.3856]], "relaxed_in": "r²SCAN+U (U = 2.3 eV on Co)", "before_relaxation": {"source": "a measured one from the Crystallography Open Database", "space_group": "R-3", "cell": {"a": 15.956, "c": 7.703}, "sites": [["Co", "18f", 0.012, 0.2715, 0.1894], ["H", "18f", 0.0277, 0.8673, 0.3413], ["H", "18f", 0.029, 0.868, 0.974], ["H", "18f", 0.044, 0.922, 0.835], ["P", "18f", 0.0678, 0.4932, 0.2463], ["O", "18f", 0.0002, 0.855, 0.9073], ["O", "18f", 0.0044, 0.3862, 0.2923], ["O", "18f", 0.024, 0.5536, 0.3085], ["O", "18f", 0.0315, 0.1662, 0.6807], ["O", "18f", 0.0835, 0.2429, 0.3867]]}}, "values": {"formation_energy_eV_per_atom": -1.684, "energy_above_hull_meV_per_atom": 0, "band_gap_eV": 3.73, "gap_is_direct": true, "least_direct_gap_eV": 3.73, "density_g_per_cm3": 3.06, "volume_Å3_per_atom": 9.4, "magnetic_order": "ferrimagnetic", "kind_of_order_is_decided_in_this_method": false, "net_moment_μB_per_formula_unit": 1.0, "dimensions_of_bonding": 3, "is_polar": false, "nearest_neighbours_Å": {"H–O": 0.98, "P–O": 1.52, "Co–O": 2.05}, "neighbours": {"Co": "6 O at 2.05 to 2.17 Å [CoO₆ octahedron, angles 78 to 102°]", "H1 and H3": "1 O at 0.98 to 1.00 Å, facing 1 O at 1.65 to 1.70 Å (O–H···O 157 to 177°)", "H2": "1 O at 0.98 Å, facing 1 O at 1.84 Å (O–H···O 144°)", "P": "4 O (2 at 1.52, 1 at 1.53 and 1 at 1.60 Å)", "O1": "2 H at 0.98 Å (102° apart) and 1 Co at 2.09 Å", "O2 and O3": "1 P at 1.52 to 1.53 Å and 2 Co at 2.05 to 2.17 Å", "O4": "1 H at 1.00 Å and 1 P at 1.60 Å", "O5": "1 P at 1.52 Å and 1 Co at 2.09 Å (P–O–Co 131°)"}, "shortest_distances_of_other_pairs_Å": {"Co–Co": 3.2}, "lowest_mixture_of_other_formulas": [{"formula": "Co2P2O7·2H2O", "space_group": "P2_1/c", "share_of_atoms": 0.637, "formation_energy_eV_per_atom": -1.783, "structure_is_from": "the Materials Project"}, {"formula": "Co2P2O7·6H2O", "space_group": "P2_1/c", "share_of_atoms": 0.362, "formation_energy_eV_per_atom": -1.502}], "energy_above_that_mixture_meV_per_atom": -2}, "measured": ["Measured at 293 K: a = 15.956 Å and c = 7.703 Å (Effenberger et al., Zeitschrift für Kristallographie, 1991; COD 8104523). The relaxed volume is 0.4% smaller. In the measured cell, the relaxed fractional coordinates put every atom but H within 0.05 Å of its measured place, and every H within 0.36 Å. A measured place of H is often rough, above all where it was found with X-rays, which hardly see H and put it too near the atom that it is bonded to."], "notes_on_the_results": {"notes": ["DFT reaches this structure both by itself and after a learned potential has taken the relaxation's first steps. No distortion of lower symmetry was looked for, except any that an order of spins or orbitals brings, so the crystal may be unstable against one.", "Through its 6 O, Co shares edges with 2 Co, and corners with 5 P. Through its 4 O, P shares corners with 5 Co.", "The relaxed crystal is itself among the listed phases, one from the Materials Project, and the Materials Project or the COD lists a sample in its space group.", "The magnetic order is undecided, since the lowest states are too close to rank with confidence.", "The gap depends on the order: in r²SCAN+U and on the same k-points, another state, with opposed spins and no net moment, has a gap that is 0.09 eV wider.", "Occupations of the d shells' natural orbitals, out of 1 for each spin, with U = 2.3 eV on Co: Co, majority 1.00 × 5 and minority 1.00 × 2, 0.11, 0.09, 0.03.", "The electrons with a U may settle in several states, and this is the lowest that a search found in this cell.", "The band gap is direct, at a point near k = (0.17, 0.42, 0.14). Both edges of the gap belong to the minority spin. The valence bands are as high at the zone-boundary point k = (0.5, 0.5, 0), to within 0.01 eV. The conduction bands are as low at the zone-boundary point k = (0, 1, 0.5), to within 0.01 eV. Here k is in the reciprocal axes of the conventional cell."]}, "run_times": {"relaxation_and_ground_state": ["The learned potential PET-OMat, first guess at the structure, which DFT may not use (60 atoms): 15 s on 4 vCPUs (AMD EPYC).", "r²SCAN+U single point, 29 runs: from 7 s (60 atoms, 3×3×3 k-mesh, light settings) to 4.6 min (60 atoms, 108 k-points, spin-polarised) on 16 vCPUs (AMD EPYC), summing to 21 min.", "r²SCAN+U search for the lowest filling of the orbitals, 2 runs (60 atoms, 5 k-points, spin-polarised, light settings): 15 to 22 min each on 4 vCPUs (AMD EPYC).", "r²SCAN+U search for the lowest filling of the orbitals (60 atoms, 5 k-points, spin-polarised, light settings): 29 s on 16 vCPUs (AMD EPYC).", "r²SCAN+U relaxation, 2 runs (60 atoms, 3×3×3 k-mesh, spin-polarised): 39 s (9 steps) and 40 s (8 steps) on 16 vCPUs (AMD EPYC).", "r²SCAN+U single point with band energies, 2 runs (60 atoms, 108 k-points, spin-polarised): 2.5 min (bands at 88 k-points) and 2.5 min (bands at 66 k-points) on 16 vCPUs (AMD EPYC).", "Together these used 10 vCPU-hours."]}}